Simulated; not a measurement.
{"formula": "Tl3NpSb3S8", "space_group": "R-3m", "property": "magnetic ground state among collinear orders", "method": {"name": "r²SCAN+rVV10", "program": "dft", "known_error": "On compounds of Ce, Yb and the actinides in our tests, it told rightly whether a magnet has a net moment or is an antiferromagnet in 29 of 41, and gave moments to 30 of 43 that have no magnetic order."}, "notes": ["The moments are spins alone, and a site's is that within a sphere whose radius is about 0.4 of its atom's shortest bond.", "A label such as S2 counts that element's sites, in the structure's order.", "The values with spin–orbit coupling rest on a further run, with no atom moved and the spins started along c. All the others leave it out. A small change in an actinide's spin doesn't show that the coupling matters little.", "A partly filled 5f shell has several states in r²SCAN, and a calculation can end in one that is up to 0.1 eV per atom above the lowest, with another gap and another ranking of the magnetic orders.", "The moments on neptunium are the spins alone, without the orbital moment, which opposes the spin and is usually as large or larger. The real moments on neptunium, and their order, may be quite different, or they may vanish.", "r²SCAN puts the filled 5f levels of neptunium too high and the empty ones too low, so the real gap may be much wider than r²SCAN's.", "With spin–orbit coupling a gap in r²SCAN+rVV10 is usually too narrow, so it needn't be nearer the real one than the gap without."], "caution": "Some of these results are doubtful; see the notes after them.", "structure": {"cell": {"a": 7.982, "c": 22.105}, "sites": [["Tl", "9d", 0.5, 0, 0.5], ["Np", "3a", 0, 0, 0], ["Sb", "9e", 0.5, 0, 0], ["S", "6c", 0, 0, 0.2644], ["S", "18h", 0.1637, 0.8363, 0.0668]], "relaxed_in": "r²SCAN+rVV10", "starting_structure": "a calculated one from the Alexandria database"}, "values": {"magnetic_order": "antiferromagnetic", "kind_of_order_is_decided_in_this_method": false, "net_moment_μB_per_formula_unit": 0.0, "site_moments_μB": {"Np": [2.95, -2.95], "S2": [0.04, -0.04]}, "with_spin_orbit": {"sizes_of_spin_moments_μB": {"Np": 2.8}}, "without_it_on_the_same_k_points": {"sizes_of_spin_moments_μB": {"Np": 2.95}}, "list_of_orders_from_another_structure_or_filling": [{"order": "the ground state's order (spins opposed in 2/3 of the Np–Np pairs at 7.97 Å and 2/3 at 8.70 Å)", "energy_meV_per_magnetic_atom": -219}, {"order": "spins opposed in 2/3 of the Np–Np pairs at 7.97 Å and 1/3 at 8.70 Å", "energy_meV_per_magnetic_atom": -1.8}, {"order": "spins opposed in none of the Np–Np pairs at 7.97 Å and all at 8.70 Å", "energy_meV_per_magnetic_atom": -0.1}, {"order": "parallel spins", "energy_meV_per_magnetic_atom": 0}]}, "ground_state": {"method": "r²SCAN+rVV10", "program": "dft", "energy_above_hull_meV_per_atom": 42}, "notes_on_the_results": {"notes": ["By their coarse meshes of k-points, the list's energies can be several meV off.", "The runs in the list of orders had another structure, spin state or filling of the orbitals than the ground state, so their energies don't measure the coupling of its spins.", "Spins are opposed in 2/3 of the Np–Np pairs at 7.98 Å and in 2/3 at 8.69 Å. The spins form alternating (012) layers, 5.9 Å apart. With its spins parallel, the net moment is 3.00 μB per formula unit, which counts the spin outside the spheres too.", "This is the lowest state found from five collinear starts. The list's distances and energies, per Np, are from rougher runs with fewer k-points, on the structure relaxed from parallel spins. With the two compared states relaxed and with the full k-points, this state lies 223 meV per Np below parallel spins. The list leaves out the state without moments, which lies at +2259.", "The ground state's band edges weren't searched for again with spin–orbit coupling, so its gap with that may be too wide.", "Its orders lie further apart than couplings of spins could put them, mostly by their fillings of the 5f orbitals, so the order is in doubt."]}}